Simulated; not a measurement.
{"formula": "La8RhCu2", "space_group": "C2/m", "property": "orbital make-up of the electronic states", "method": {"name": "r²SCAN, with Löwdin's projections of the states", "program": "our DFT code", "known_error": "In our tests on 61 crystals, our DFT code and VASP agreed within 0.05 eV on a centre and 1 point on a share nine times in ten, but another choice of orbitals often changes a share by 10 to 60% of itself, and typically moves a centre by 0.1 eV, or by 0.3 for an early metal's d and 0.7 for a metal's p."}, "notes": ["Our DFT code projects the states on free atoms' orbitals, made orthogonal by Löwdin's method, and our own script averages over energy, so counts and shares are approximate.", "A shell's centre is the mean energy of the middle 80% of its filled states, over all its element's atoms, and its marks are the means around their 10% and 90% points. Its count includes its share of the bonds, so a formally empty shell has one too.", "Energies are from the Fermi level, and states are counted down to −12 eV, or −17 for La 5d. A shell may have gaps between its marks, so its centre is a mean and needn't be a level. Weight in a distant band can pull a mark far out, and the centre too.", "Densities of states are of both spins, and are converged to about 5%, except beside narrow peaks and in dips. Those at the Fermi level are averaged over about 0.1 eV, so beside a steep edge they take in its tail.", "The rest of the states lies in shells that aren't named, such as most elements' outer s, or in no orbital, as between the atoms. Most metals' empty p shells aren't projected on, so their neighbours' counts and shares take in part of that weight.", "The d shell of La is wide enough to take in part of the neighbours' states, so its weight in the filled states and at the Fermi level can be too high.", "The f shell of La is empty in the free atom, so its count is mixed in from other states, and its weight in the filled states and at the Fermi level depends much on the projection."], "values": {"filled_shells": {"La 5d": {"electrons_per_atom": 2.3, "centre_eV": -1.32, "lower_mark_eV": -3.2, "upper_mark_eV": -0.3}, "La 4f": {"electrons_per_atom": 0.1, "centre_eV": -1.18, "lower_mark_eV": -3.1, "upper_mark_eV": -0.2}, "Rh 4d": {"electrons_per_atom": 8.3, "centre_eV": -2.47, "lower_mark_eV": -2.9, "upper_mark_eV": -1.7}, "Cu 3d": {"electrons_per_atom": 9.6, "centre_eV": -3.18, "lower_mark_eV": -3.3, "upper_mark_eV": -3.0}}, "states_at_the_fermi_level_per_eV_per_atom": 0.81, "mean_states_per_eV_per_atom_in_ranges_from_the_fermi_level": {"−1.5 to 0 eV": 1.05, "−0.3 to 0 eV": 0.89, "0 to 0.3 eV": 0.91, "0 to 1.5 eV": 1.41}, "shares_at_the_fermi_level_percent": {"La 5d": 71, "La 4f": 8, "Rh 4d": 3, "Cu 3d": 2, "the rest": 15}, "states_at_the_fermi_level_per_eV_per_atom_of_its_element": {"La 5d": 0.79, "La 4f": 0.094, "Rh 4d": 0.28, "Cu 3d": 0.089}}, "structure": {"cell": {"a": 18.441, "b": 5.151, "c": 6.946, "beta": 99.5}, "sites": [["La", "4i", 0.0865, 0, 0.4391], ["La", "4i", 0.1633, 0, 0.9631], ["La", "4i", 0.2994, 0, 0.6575], ["La", "4i", 0.4678, 0, 0.2036], ["Rh", "2a", 0, 0, 0], ["Cu", "4i", 0.3082, 0, 0.2531]], "relaxed_in": "r²SCAN", "starting_structure": "a calculated one from the Alexandria database"}, "ground_state": {"method": "r²SCAN", "program": "our DFT code", "energy_above_hull_meV_per_atom": 41, "magnetic_order": "none"}, "notes_on_the_results": {"notes": ["Within 1.5 eV of the Fermi level the density of states, per eV and atom and averaged over about 0.1 eV, is highest (2.24) at the upper end of that range. Within 1.5 eV of the Fermi level it is lowest (0.81) at the Fermi level."]}, "run_times": {"this_property": ["Our DFT code, r²SCAN single point with density of states (11 atoms, 245 k-points, 1,690-point k-mesh for the density of states): 98 s on 16 vCPUs (AMD EPYC)."]}}